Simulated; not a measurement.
{"formula": "Y6NpO12", "space_group": "R-3", "property": "orbital make-up of the electronic states", "method": {"name": "r²SCAN+U (U = 1 eV on Np), with Löwdin's projections of the states", "program": "dft", "known_error": "We haven't tested it with a U on an f shell, and without a U another choice of orbitals often changes a share by 10 to 60% of itself, and typically moves a centre by 0.1 eV, or by 0.3 for an early metal's d and 0.7 for a metal's p."}, "notes": ["The DFT code projects the states on free atoms' orbitals, made orthogonal by Löwdin's method, and our own script averages over energy, so counts and shares are approximate.", "A shell's centre is the mean energy of the middle 80% of its filled states, over all its element's atoms, and its marks are the means around their 10% and 90% points. Its count includes its share of the bonds, so a formally empty shell has one too.", "What a shell has below the lowest energy that is counted, as in the 2s bands of N, O and F, is left out, so its count can be short.", "Energies are from the valence-band top, and states are counted down to −12 eV. A shell may have gaps between its marks, so its centre is a mean and needn't be a level. Weight in a distant band can pull a mark far out, and the centre too.", "The U lowers the filled states of the shell that it acts on and raises the empty ones, so these figures depend on its size.", "In reality the 5f states of Np are much changed by spin–orbit coupling and by correlation, which are left out, so their figures are only a rough guide.", "The shares of the highest filled and the lowest empty state are means over any states that are degenerate with them. Those within 0.3 eV can differ, since a flatter band nearby can outweigh that state.", "The rest of the states lies in shells that aren't named, such as most elements' outer s, or in no orbital, as between the atoms. Most metals' empty p shells aren't projected on, so their neighbours' counts and shares take in part of that weight.", "The d shells of Y and Np are wide enough to take in part of the neighbours' states, so their weight in the filled states can be too high.", "The remaining notes are on the crystal's structure and ground state.", "The ground state's moments on neptunium are the spins alone, without the orbital moments that spin–orbit coupling brings. The real moments on neptunium, and their order, may be quite different, or they may vanish.", "With spin–orbit coupling a gap in r²SCAN+U is usually too narrow, so it needn't be nearer the real one than the gap without.", "r²SCAN+U can choose the wrong magnetic order, or give one to a crystal that really has none."], "caution": "The crystal's structure or ground state is in some doubt; see the notes after the results.", "structure": {"cell": {"a": 9.914, "c": 9.384}, "sites": [["Y", "18f", 0.0384, 0.2516, 0.6418], ["Np", "3a", 0, 0, 0], ["O", "18f", 0.0304, 0.2213, 0.3985], ["O", "18f", 0.0372, 0.1949, 0.8869]], "relaxed_in": "r²SCAN+U (U = 1 eV on Np)", "starting_structure": "a calculated one from the Alexandria database"}, "values": {"filled_shells": {"Y 4d": {"electrons_per_atom": 1.2, "centre_eV": -2.11, "lower_mark_eV": -3.3, "upper_mark_eV": -0.9}, "Np 6d": {"electrons_per_atom": 1.7, "centre_eV": -3.37, "lower_mark_eV": -3.8, "upper_mark_eV": -2.1}, "Np 5f": {"electrons_per_atom": 3.5, "centre_eV": -1.42, "lower_mark_eV": -2.8, "upper_mark_eV": -0.3}, "O 2p": {"electrons_per_atom": 4.8, "centre_eV": -1.71, "lower_mark_eV": -3.3, "upper_mark_eV": -0.4}}, "shares_within_0.3_eV_of_the_valence_band_top_percent": {"O 2p": 82, "Np 5f": 12, "Y 4d": 3, "the rest": 3}, "shares_within_0.3_eV_of_the_conduction_band_bottom_percent": {"Np 5f": 86, "O 2p": 11, "Y 4d": 2, "the rest": 1}, "shares_of_the_highest_filled_state_percent": {"O 2p": 94, "Y 4d": 2, "Np 5f": 1, "the rest": 4}, "shares_of_the_lowest_empty_state_percent": {"Np 5f": 86, "O 2p": 9, "Y 4d": 3, "the rest": 1}, "other_spins_edge_below_the_valence_band_top_eV": 0.01, "other_spins_edge_above_the_conduction_band_bottom_eV": 0.12, "top_and_bottom_have_opposite_spins": true}, "ground_state": {"method": "r²SCAN+U", "program": "dft", "energy_above_hull_meV_per_atom": 0, "magnetic_order": "ferromagnetic", "kind_of_order_is_decided_in_this_method": false}, "notes_on_the_results": {"notes": ["The remaining notes are on the crystal's structure and ground state.", "The magnetic order is undecided, since the lowest states are too close to rank with confidence.", "The electrons with a U may settle in several states, and this is the lowest that a search found in this cell."]}, "run_times": {"this_property": ["r²SCAN+U single point with density of states (19 atoms, 4×4×4 k-mesh, 9×9×9 k-mesh for the density of states, spin-polarised): 71 s on 16 vCPUs (Intel Xeon)."]}}